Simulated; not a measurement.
{"formula": "CaNi3Ge2", "space_group": "P6_3/mmc", "property": "electric field gradients and quadrupole couplings", "method": {"name": "r²SCAN", "program": "our DFT code", "known_error": "In our tests on 74 crystals, 83 quadrupole couplings of various elements lay typically 10% from the measured ones, and within 25% four times in five, though small ones can be far off."}, "notes": ["The gradients are for atoms at rest. Vzz is the tensor's principal value of largest size. A coupling is the size of eQVzz/h, for the isotope's tabulated quadrupole moment Q (Stone, IAEA, INDC(NDS)-0833, 2021). A site's number counts its element's sites in the structure's order."], "caution": "Some of these results are doubtful; see the notes after them.", "structure": {"cell": {"a": 3.984, "c": 13.526}, "sites": [["Ca", "2b", 0, 0, 0.25], ["Ni", "2a", 0, 0, 0], ["Ni", "4f", "1/3", "2/3", 0.0756], ["Ge", "4f", "1/3", "2/3", 0.6004]], "relaxed_in": "r²SCAN", "starting_structure": "a calculated one from the Open Quantum Materials Database"}, "values": {"sites": {"Ca": {"Vzz_1e21_V_per_m2": -1.12, "asymmetry": 0.0, "Vzz_axis": "along c (towards a neighbouring Ni)", "isotope": "43Ca", "quadrupole_coupling_size_MHz": 1.11, "highest_NQR_line_MHz": 0.238}, "Ni1": {"Vzz_1e21_V_per_m2": 0.9, "asymmetry": 0.0, "isotope": "61Ni", "quadrupole_coupling_size_MHz": 3.53, "highest_NQR_line_MHz": 1.76}, "Ni2": {"Vzz_1e21_V_per_m2": 0.75, "asymmetry": 0.0, "isotope": "61Ni", "quadrupole_coupling_size_MHz": 2.96, "highest_NQR_line_MHz": 1.48}, "Ge": {"Vzz_1e21_V_per_m2": 3.38, "asymmetry": 0.0, "isotope": "73Ge", "quadrupole_coupling_size_MHz": 16.0, "highest_NQR_line_MHz": 2.67}}}, "ground_state": {"method": "r²SCAN", "program": "our DFT code", "energy_above_hull_meV_per_atom": 0, "magnetic_order": "none"}, "notes_on_the_results": {"notes": ["The gradient at Ni1 and Ni2 is less sure than the known error says. In our repeats of gradients over 0.3 × 10²¹ V/m² that passed our other checks, our DFT code's and VASP's sizes differed by over a quarter at 17 of 48 sites of Ni and 12 of 44 of Ir, against 4% of all others.", "At Ni1, Ni2 and Ge, a coarser mesh of k-points may change the gradient by up to a quarter, or by 0.04 × 10²¹ V/m² where it is small."]}, "run_times": {"this_property": ["Our DFT code, r²SCAN single point with electric field gradients (12 atoms, 1,280 k-points): 15 s on 16 vCPUs (AMD EPYC).", "Our DFT code, r²SCAN single point with electric field gradients (12 atoms, 588 k-points): 30 s on 4 vCPUs (AMD EPYC).", "Together these used 6.0 vCPU-minutes."]}}